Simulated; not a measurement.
{"formula": "NbS2", "space_group": "R3m", "property": "magnetic ground state among collinear orders", "method": {"name": "r²SCAN+rVV10", "program": "dft", "known_error": "On metals with no moment on V to Ni or in an f shell in our tests, it told rightly whether a magnet has a net moment or is an antiferromagnet in 4 of 7, gave moments to 7 of 18 that have no magnetic order, and made weak magnets' moments several times too large. Its competing phases and elements may have used any of our builds. Put on one zero, their energies agreed within 0.13 meV per atom in nine of ten, but about one magnetic run in fifty ended in another state."}, "notes": ["The moments are spins alone, and a site's is that within a sphere whose radius is about 0.4 of its atom's shortest bond.", "A label such as Nb2 counts that element's sites, in the structure's order.", "r²SCAN+rVV10 can give a metal moments that are too large, or that the real one lacks, and can choose the wrong order."], "caution": "Some of these results are doubtful; see the notes after them.", "structure": {"cell": {"a": 3.362, "c": 54.095}, "sites": [["Nb", "3a", 0, 0, 0], ["Nb", "3a", 0, 0, 0.1097], ["Nb", "3a", 0, 0, 0.5539], ["S", "3a", 0, 0, 0.1922], ["S", "3a", 0, 0, 0.3616], ["S", "3a", 0, 0, 0.6383], ["S", "3a", 0, 0, 0.7478], ["S", "3a", 0, 0, 0.8051], ["S", "3a", 0, 0, 0.9156]], "relaxed_in": "r²SCAN+rVV10", "starting_structure": "a calculated one from the Alexandria database"}, "values": {"magnetic_order": "antiferromagnetic", "kind_of_order_is_decided_in_this_method": true, "net_moment_μB_per_formula_unit": 0.0, "site_moments_μB": {"Nb2": [0.38, -0.38, 0.18, -0.18]}, "list_of_orders": [{"order": "the ground state's order (spins opposed in 1/3 of the Nb2–Nb2 pairs at 3.36 Å and 1/6 at 18.17 Å)", "energy_meV_per_magnetic_atom": -16.7}, {"order": "parallel spins (0.4 μB on Nb)", "energy_meV_per_magnetic_atom": 0}, {"order": "spins opposed in none of the Nb2–Nb2 pairs at 3.36 Å and all at 18.17 Å (0.4 μB on Nb)", "energy_meV_per_magnetic_atom": 1.3}, {"order": "no moments", "energy_meV_per_magnetic_atom": 40}]}, "ground_state": {"method": "r²SCAN+rVV10", "program": "dft", "energy_above_hull_meV_per_atom": 28}, "notes_on_the_results": {"notes": ["By their coarse meshes of k-points, the list's energies can be several meV off.", "The crystal's relaxation began in space group P1 with 9 atoms in the primitive cell, and ended within 0.03 Å of the higher symmetry of space group R3m.", "The crystal lies 28 meV per atom above another structure of this formula, one from the Materials Project in space group P6_3/mmc.", "Spins are parallel out to 3.36 Å, and opposed in all of the Nb2–Nb2 pairs at 5.83 Å and in 2/3 at 6.72 Å. That leaves out the Nb atoms with smaller moments. The spins form alternating (0 1 −1) layers, 5.8 Å apart.", "This is the lowest state found from 11 collinear starts. The list's distances and energies, per magnetic atom, are from rougher runs with fewer k-points, on the structure relaxed from parallel spins. With the two compared states relaxed and with the full k-points, this state lies 17.0 meV per magnetic atom below parallel spins. The atoms that count as magnetic here are 1/6 of the Nb."]}}